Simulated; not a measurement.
{"formula": "SnSO4", "space_group": "Pnma", "property": "quasiparticle band gap", "method": {"name": "G₀W₀ from r²SCAN, without phonons or spin–orbit coupling, but for the values that name the coupling", "program": "dft", "known_error": "In our tests on 25 oxides such as SnO₂, CaO and LaAlO₃, G₀W₀ from r²SCAN missed 12 measured band gaps by 0.4 eV on average, either way, and lay 0.3 above 13 edges of absorption."}, "notes": ["For the gap with spin–orbit coupling, each band edge is moved as the coupling moves it in r²SCAN.", "Excitons absorb light below this gap: by some tens of meV in a covalent semiconductor, by up to several tenths of an eV in an oxide, and by 1 to 4 eV where molecular ions or separate groups, such as NO₂⁻ or VO₄³⁻, hold them.", "The DFT code gives the quasiparticle levels, and our own scripts extrapolate them in plane waves and k-points and interpolate them onto a denser mesh of k-points.", "Coordinates of k are in the reciprocal axes of the conventional cell."], "structure": {"cell": {"a": 8.75, "b": 5.339, "c": 7.093}, "sites": [["Sn", "4c", 0.2153, 0.25, 0.2167], ["S", "4c", 0.0775, 0.25, 0.6767], ["O", "4c", 0.2014, 0.25, 0.5317], ["O", "4c", 0.4244, 0.25, 0.9037], ["O", "8d", 0.1002, 0.0229, 0.7964]], "relaxed_in": "r²SCAN+rVV10", "starting_structure": "a measured one from the Crystallography Open Database"}, "values": {"band_gap_eV": 6.56, "gap_type": "indirect", "valence_top_at": "near k = (0, 0.31, 0)", "conduction_bottom_at": "zone-boundary point k = (0, 0.5, 0.5)", "least_direct_gap_eV": 6.72, "least_direct_gap_at": "zone-boundary point k = (0, 0.5, 0.5)", "numerical_error_eV": 0.08, "quasiparticle_weight_at_valence_top": 0.81, "quasiparticle_weight_at_conduction_bottom": 0.84, "gap_between_the_same_states_in_r²SCAN_eV": 4.51, "gap_between_the_same_states_with_bare_exchange_eV": 12.0, "band_gap_with_spin_orbit_eV": 6.52, "least_direct_gap_with_spin_orbit_eV": 6.68}, "ground_state": {"method": "r²SCAN+rVV10", "program": "dft", "energy_above_hull_meV_per_atom": 54, "band_gap_eV": 4.46, "band_gap_with_spin_orbit_eV": 4.42, "magnetic_order": "none"}, "notes_on_the_results": {"notes": ["G₀W₀ starts from r²SCAN without rVV10, whose gap on this structure is 4.51 eV.", "On 16 k-points, with the screening and the empty bands cut off at 100 eV, G₀W₀'s gap is an unconverged 6.18 eV. Extrapolating the mesh, from 8 and 16 points, changes that by −0.02 eV. Extrapolating the basis, by runs with harder PAW files and cutoffs of up to 260 eV on a coarser mesh, and by a remainder that is fitted to higher cutoffs in small cells, changes it by +0.40 eV. An edge lies between the mesh's points, where the correction is interpolated. The numerical error is about ±0.08 eV, mostly from the basis."]}, "run_times": {"this_property": ["G₀W₀@r²SCAN quasiparticle energies with their ground state, 4 runs (24 atoms): from 11 s (2 k-points, 840 bands, 100 eV screening cutoff) to 43 s (8 k-points, 840 bands, 100 eV screening cutoff) on 4 vCPUs (AMD EPYC), summing to 2.2 min.", "G₀W₀@r²SCAN quasiparticle energies with their ground state, 2 runs (24 atoms): 23 s (16 k-points, 840 bands, 100 eV screening cutoff) and 62 s (2 k-points, 3,258 bands, 260 eV screening cutoff) on 16 vCPUs (AMD EPYC).", "r²SCAN+rVV10 single point with band energies, 2 runs (24 atoms, 36 k-points, bands at 2 k-points): 16 to 17 s each on 4 vCPUs (Intel Xeon).", "r²SCAN single point (24 atoms, 36 k-points): 16 s on 4 vCPUs (AMD EPYC).", "r²SCAN single point (24 atoms, 120 k-points): 19 s on 16 vCPUs (Intel Xeon).", "r²SCAN single point with band energies, 2 runs (24 atoms, 36 k-points): 9 s (bands at 24 k-points) and 11 s (bands at 57 k-points) on 16 vCPUs (AMD EPYC).", "r²SCAN+SOC single point with band energies (24 atoms, 36 k-points, with a search for the band edges over many further k-points): 19 s on 16 vCPUs (AMD EPYC).", "r²SCAN single point with band energies (24 atoms, 36 k-points, bands at 1 k-point): 6 s on 4 vCPUs (AMD EPYC).", "Together these used 51 vCPU-minutes."]}}